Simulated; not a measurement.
{"formula": "RbKOs2O8", "space_group": "I-4m2", "property": "Bader charges", "method": {"name": "r²SCAN, with Bader's analysis of the density", "program": "our DFT code", "known_error": "In our tests on over 100 crystals, our DFT code's and VASP's mean charges of an element differed by 0.01 e in the median, and by about 0.3 e at most, in perchlorates, where our DFT code's match a calculation with all the electrons."}, "notes": ["A Bader charge is not an oxidation state: in a salt it's usually smaller, and in an alloy it also counts how the atoms share the space.", "Our own script averages the atoms' charges, and gives any maximum of the density on a bond between two like atoms of a non-metal or metalloid to those atoms.", "The values leave out spin–orbit coupling.", "The remaining notes are on the crystal's structure and ground state.", "The magnetic orders were compared without spin–orbit coupling, which is strong on Os, and can change which is lowest.", "r²SCAN can choose the wrong magnetic order, or give one to a crystal that really has none."], "caution": "The crystal's structure or ground state is in some doubt; see the notes after the results.", "values": {"mean_charges_e": {"Rb": 0.91, "K": 0.91, "Os": 2.58, "O": -0.87}, "mean_basin_volumes_Å3": {"Rb": 25.7, "K": 20.1, "Os": 13.5, "O": 19.7}}, "structure": {"cell": {"a": 8.16, "c": 7.317}, "sites": [["Rb", "2a", 0, 0, 0], ["K", "2c", 0, 0.5, 0.25], ["Os", "2b", 0, 0, 0.5], ["Os", "2d", 0, 0.5, 0.75], ["O", "8i", 0.18, 0, 0.628], ["O", "8i", 0.3317, 0, 0.1041]], "relaxed_in": "r²SCAN", "starting_structure": "a calculated one from the Alexandria database"}, "ground_state": {"method": "r²SCAN", "program": "our DFT code", "energy_above_hull_meV_per_atom": 43, "magnetic_order": "ferromagnetic"}, "notes_on_the_results": {"notes": ["The basins leave out 5% of the cell, where the density is under 0.001 electrons per bohr³.", "The remaining notes are on the crystal's structure and ground state.", "Without a U, the gap in r²SCAN of a compound with moments on an open d shell can be several times too narrow."]}, "run_times": {"this_property": ["Our DFT code, r²SCAN single point with Bader charges (12 atoms, 256 k-points, spin-polarised): 92 s on 4 vCPUs (Intel Xeon)."]}}